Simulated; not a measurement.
{"formula": "Zn2GeSiAs4", "space_group": "I-4", "property": "quasiparticle band gap", "method": {"name": "G₀W₀ from r²SCAN, without phonons or spin–orbit coupling, but for the values that name the coupling", "program": "dft", "known_error": "In our tests on 44 semiconductors without heavy atoms, none an oxide, G₀W₀ from r²SCAN missed the measured band gap by 0.15 eV on average, and was more often too wide."}, "notes": ["Those differ slightly, which adds to the error of any difference between the runs, and can by itself fail a check.", "For the gap with spin–orbit coupling, each band edge is moved as the coupling moves it in r²SCAN.", "The DFT code gives the quasiparticle levels, and our own scripts extrapolate them in plane waves and k-points and interpolate them onto a denser mesh of k-points.", "Coordinates of k are in the reciprocal axes of the conventional cell."], "structure": {"cell": {"a": 5.64, "c": 11.061}, "sites": [["Zn", "2a", 0, 0, 0], ["Zn", "2c", 0, 0.5, 0.25], ["Ge", "2b", 0, 0, 0.5], ["Si", "2d", 0, 0.5, 0.75], ["As", "8g", 0.243, 0.2559, 0.6276]], "relaxed_in": "r²SCAN", "starting_structure": "a calculated one from the Open Quantum Materials Database"}, "values": {"band_gap_eV": 1.5, "gap_type": "indirect, but nearly direct", "valence_top_at": "Γ", "conduction_bottom_at": "zone-boundary point k = (0.5, 0.5, 0)", "least_direct_gap_eV": 1.56, "least_direct_gap_at": "Γ", "numerical_error_eV": 0.07, "quasiparticle_weight_at_valence_top": 0.77, "quasiparticle_weight_at_conduction_bottom": 0.77, "gap_between_the_same_states_in_r²SCAN_eV": 0.99, "gap_between_the_same_states_with_bare_exchange_eV": 6.0, "band_gap_with_spin_orbit_eV": 1.43, "least_direct_gap_with_spin_orbit_eV": 1.49}, "ground_state": {"method": "r²SCAN", "program": "dft", "energy_above_hull_meV_per_atom": 0, "band_gap_eV": 0.99, "magnetic_order": "none"}, "notes_on_the_results": {"notes": ["On 75 k-points, with the screening and the empty bands cut off at 100 eV, G₀W₀'s gap is an unconverged 1.48 eV. Extrapolating the mesh, from 32 and 75 points, changes that by +0.03 eV. Extrapolating the basis, by runs with harder PAW files and cutoffs of up to 260 eV on a coarser mesh, and by a remainder that is fitted to higher cutoffs in small cells, changes it by −0.02 eV. The numerical error is about ±0.07 eV, mostly from the basis."]}, "run_times": {"this_property": ["G₀W₀@r²SCAN quasiparticle energies with their ground state, 2 runs (8 atoms, 450 bands, 100 eV screening cutoff): 6 s (4 k-points) and 25 s (32 k-points) on 4 vCPUs (AMD EPYC).", "G₀W₀@r²SCAN quasiparticle energies with their ground state (8 atoms, 75 k-points, 450 bands, 100 eV screening cutoff): 25 s on 16 vCPUs (AMD EPYC).", "G₀W₀@r²SCAN quasiparticle energies with their ground state, 3 runs (8 atoms, 4 k-points): from 33 s (489 bands, 105 eV screening cutoff) to 6.5 min (1,733 bands, 260 eV screening cutoff) on 4 vCPUs (AMD EPYC), summing to 8.5 min.", "r²SCAN single point with band energies (8 atoms, 4×4×4 k-mesh, bands at 17 k-points): 15 s on 4 vCPUs (Intel Xeon Platinum 8488C).", "r²SCAN+SOC single point with band energies (8 atoms, 4×4×4 k-mesh, with a search for the band edges over many further k-points): 9 s on 16 vCPUs (AMD EPYC).", "Together these used 46 vCPU-minutes."]}}